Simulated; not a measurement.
{"material": "amorphous Ge₃₄Si₂₃Se₄₃", "nominal_atomic_percent": {"Ge": 34.0, "Se": 43.0, "Si": 23.0}, "how_its_cells_were_made": "A learned potential (a NEP) cooled 6 melts of about 100 atoms (starting temperature 1200 K) at 0.7 K/ps, under 0.3 GPa, and another, PET-MAD, annealed them. VASP, in r²SCAN+rVV10 without spin, then relaxed each glass's atoms and volume at 0 K. The melts were cooled under a load, which was chosen to bring six trial glasses near their measured densities. So fast a quench leaves more disorder than a real glass has, and the composition may really crystallise or unmix.", "cell": "Number 1 of 6. One cell's values scatter about the glass's.", "atoms_in_the_cell": {"Ge": 34, "Se": 43, "Si": 23}, "structure": {"method": "A learned potential's quench, last relaxed in r²SCAN+rVV10 by our DFT code.", "cubic_cell_side_angstrom": 13.744, "positions_angstrom": {"Ge": [[13.53, 2.3, 0.98], [12.4, 11.78, 4.92], [2.06, 8.29, 9.15], [9.85, 11.31, 8.03], [1.04, 2.5, 4.33], [7.12, 9.32, 6.61], [6.69, 6.96, 5.94], [5.6, 0.25, 6.56], [10.92, 13.16, 10.69], [3.04, 1.44, 3.31], [1.74, 9.38, 5.22], [2.21, 11.81, 5.32], [2.3, 1.86, 7.74], [10.36, 6.87, 7.0], [8.03, 4.61, 13.32], [0.22, 11.86, 8.79], [1.99, 12.94, 3.19], [9.85, 8.58, 12.04], [2.23, 1.87, 0.44], [3.21, 8.58, 7.02], [8.1, 5.95, 7.64], [12.63, 0.03, 0.51], [13.05, 9.46, 5.38], [0.71, 2.06, 9.82], [4.93, 10.22, 7.64], [8.23, 9.41, 2.56], [3.95, 1.87, 5.7], [10.5, 9.09, 1.66], [4.42, 6.52, 6.69], [11.94, 8.29, 3.55], [13.34, 13.62, 10.48], [12.12, 8.56, 7.48], [1.53, 10.34, 10.47], [13.41, 12.25, 2.52]], "Se": [[10.86, 10.98, 0.11], [13.73, 10.18, 1.26], [10.57, 6.42, 10.56], [6.76, 3.31, 1.41], [8.25, 3.11, 11.24], [10.39, 1.14, 9.08], [7.81, 11.98, 11.8], [13.73, 7.03, 8.52], [12.83, 3.03, 3.13], [8.27, 3.56, 7.48], [2.99, 4.15, 0.9], [8.51, 9.41, 8.57], [0.32, 6.53, 12.15], [10.55, 1.59, 5.13], [3.22, 6.53, 10.32], [7.36, 8.25, 12.6], [7.96, 13.03, 1.65], [10.44, 0.6, 13.01], [10.77, 7.3, 0.2], [5.16, 3.72, 4.76], [5.64, 5.25, 12.4], [5.21, 10.99, 3.07], [12.77, 3.78, 9.71], [13.68, 6.76, 2.89], [0.45, 12.92, 12.63], [12.12, 3.74, 13.45], [11.6, 4.87, 6.36], [6.92, 6.59, 9.61], [3.14, 8.62, 13.32], [0.17, 1.3, 6.47], [6.66, 0.18, 8.73], [1.78, 3.06, 11.76], [3.66, 6.61, 3.17], [12.51, 9.61, 11.04], [7.26, 7.24, 2.14], [4.08, 10.73, 10.19], [4.94, 1.74, 12.32], [7.05, 0.04, 4.71], [1.42, 4.53, 5.65], [3.03, 13.47, 8.68], [8.78, 4.29, 3.78], [3.83, 12.39, 13.52], [4.96, 3.5, 9.07]], "Si": [[3.98, 12.29, 6.89], [6.67, 10.32, 12.96], [2.19, 9.56, 1.46], [9.76, 3.66, 5.76], [9.18, 12.49, 13.57], [8.83, 13.56, 8.12], [13.56, 4.3, 11.79], [9.03, 0.01, 5.8], [8.11, 6.46, 4.08], [8.77, 9.82, 4.87], [4.4, 10.4, 12.48], [11.97, 10.49, 8.91], [3.48, 5.23, 5.0], [0.27, 12.69, 6.46], [10.09, 11.66, 5.57], [4.99, 3.51, 0.08], [12.59, 7.31, 10.6], [6.05, 3.34, 11.1], [6.87, 11.01, 1.49], [9.91, 7.73, 4.83], [4.87, 5.8, 8.91], [1.87, 8.02, 3.21], [3.35, 11.53, 1.83]]}}, "density": {"method": "The volume that VASP's r²SCAN+rVV10 gave after the learned potential's quench.", "known_error": "It was about 4% under the measured density in 32 chalcogenide glasses and films.", "g_per_cm3": 4.16}, "thermal_conductivity": {"method": "Calculated by the harmonic theory of Allen and Feldman, in r²SCAN+rVV10 without spin, by our plane-wave PAW DFT code. That relaxed the cell's atoms again at its volume, to 0.003 eV/Å, and found its force constants by perturbation theory, at 300 eV and Γ. They were interpolated to 4×4×4 wavevectors, with the long-ranged forces of the Born charges. A mode's diffusivity sums its couplings to the others by the heat flux, and we gave that sum's delta function a Gaussian's standard deviation of 0.52 meV, which is four spacings of the lower half of the modes. The modes have Bose–Einstein statistics, and the structure is frozen at every temperature. Anharmonicity, the long free paths of sound waves, any electrons' heat and a film's interfaces are left out.", "known_error": "It usually reads low, and it failed its check on changes. For about 35 chalcogenide glasses and films at room temperature, it gave a median of about 0.75 of the measured value, and 0.6 to 1.15 for eight in ten. Most bulk selenides read about 0.7, as did Ge₂Sb₂Te₅, the best-measured film, while one laboratory's films and two Te-rich glasses mostly read high. It followed the changes among bulk Ge–Ga–Se glasses, but among like tellurides it did worse than assuming none. Other temperatures are unchecked, and many such glasses soften or crystallise below 600 K.", "at_300_k_w_per_m_k": 0.208, "along_x_y_and_z_at_300_k_w_per_m_k": [0.225, 0.19, 0.21], "by_temperature_w_per_m_k": {"100 K": 0.179, "150 K": 0.195, "200 K": 0.202, "250 K": 0.206, "300 K": 0.208, "400 K": 0.21, "500 K": 0.212, "600 K": 0.212}}, "dielectric_response": {"method": "Perturbation theory in r²SCAN+rVV10 by our DFT code, on one shifted k-point, with the ions' part from the harmonic modes at Γ. One soft mode can dominate that part in a cell.", "known_error": "These weren't checked against measurements, and defect levels in a quenched cell's gap can inflate them. In 99 chalcogenide cells the electronic constant was a median 6% above that of a method in VASP, and the static one 9%. In this cell, the program warned that the k-points may be too few for this response.", "electronic_dielectric_constant": 10.7, "static_dielectric_constant": 16.4, "mean_born_charges_e": {"Ge": 1.02, "Se": -1.6, "Si": 1.48}}, "run_times": ["r²SCAN+rVV10 relaxation, perturbation theory with a field and Allen–Feldman sums in our DFT code (100 atoms): 1,224 s on 16 vCPUs (Intel Xeon)."]}